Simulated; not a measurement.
{"formula": "K2VS3", "space_group": "P-1", "property": "relaxed structure and formation energy", "method": {"name": "r²SCAN+rVV10", "program": "dft"}, "notes": ["A learned potential took the relaxation's first steps, and DFT finished it. No distortion of lower symmetry was looked for, except any that an order of spins or orbitals brings, so the crystal may be unstable against one.", "The hull is built from a list of measured and predicted phases of these elements, in the same method. Most of those were relaxed by a learned potential and then loosely by DFT, which in a few left the potential's cell as it was.", "In our tests the cohesive energies of 22 transition metals missed by 0.4 eV per atom on average, and a compound carries its elements' errors in proportion.", "A label such as K1 counts that element's sites, in the structure's order.", "The formation energy is relative to bcc K, bcc V and orthorhombic S₈."], "caution": "Some of these results are doubtful; see the notes after them.", "values": {"formation_energy_eV_per_atom": -1.383, "energy_above_hull_meV_per_atom": 2, "cohesive_energy_eV_per_atom": 4.05, "band_gap_eV": 0.9, "gap_is_direct": false, "least_direct_gap_eV": 1.01, "density_g_per_cm3": 2.33, "volume_Å3_per_atom": 26.81, "magnetic_order": "none", "dimensions_of_bonding": 3, "is_polar": false, "nearest_neighbours_Å": {"V–S": 2.14, "K–S": 3.18}, "neighbours": {"K1": "7 S at 3.19 to 3.39 Å", "K2": "7 S at 3.18 to 3.78 Å [2 more S at 4.32 to 4.34 Å]", "V": "4 S at 2.14 to 2.23 Å and 1 V at 2.77 Å [VS₄ tetrahedron, angles 103 to 113°]", "S1": "1 V at 2.15 Å and 5 K at 3.19 to 3.47 Å", "S2": "2 V at 2.22 and 2.23 Å (77° apart) and 4 K (3 at 3.21 to 3.28 and 1 at 3.78 Å)", "S3": "1 V at 2.14 Å and 5 K at 3.18 to 3.39 Å"}, "shortest_distances_of_other_pairs_Å": {"K–V": 3.77}, "lowest_mixture_of_other_formulas": [{"formula": "K3VS4", "space_group": "Pnma", "share_of_atoms": 0.889, "formation_energy_eV_per_atom": -1.392, "structure_is_from": "the Materials Project"}, {"formula": "VS", "space_group": "P6_3/mmc", "share_of_atoms": 0.111, "formation_energy_eV_per_atom": -1.338, "structure_is_from": "the Materials Project"}], "energy_above_that_mixture_meV_per_atom": 2}, "structure": {"cell": {"a": 6.672, "b": 7.056, "c": 8.107, "alpha": 73.81, "beta": 68.84, "gamma": 66.21}, "sites": [["K", "2i", 0.086, 0.1911, 0.1426], ["K", "2i", 0.343, 0.5605, 0.3091], ["V", "2i", 0.3761, 0.0517, 0.6695], ["S", "2i", 0.1612, 0.3645, 0.7224], ["S", "2i", 0.275, 0.9438, 0.4875], ["S", "2i", 0.3893, 0.8243, 0.9077]], "relaxed_in": "r²SCAN+rVV10", "before_relaxation": {"source": "a guess, made by putting other elements into another crystal's structure, and relaxing or resizing it with learned potentials", "space_group": "P-1", "cell": {"a": 6.777, "b": 7.125, "c": 8.145, "alpha": 74.2, "beta": 68.97, "gamma": 66.45}, "sites": [["K", "2i", 0.0904, 0.1945, 0.1394], ["K", "2i", 0.3467, 0.5574, 0.3097], ["V", "2i", 0.3738, 0.0529, 0.6699], ["S", "2i", 0.1616, 0.3631, 0.7201], ["S", "2i", 0.278, 0.9442, 0.4843], ["S", "2i", 0.3809, 0.8283, 0.9065]]}}, "notes_on_the_results": {"notes": ["Through its 4 S, V shares an edge with 1 V. That count leaves out K.", "Another structure of this formula, one from Alexandria in space group Cmcm, lies 26 meV per atom above the crystal.", "The relaxed crystal is itself among the listed phases, one built by analogy with a form of K₂SnS₃.", "No lower state came from starting with parallel or opposed spins.", "The band gap is indirect, from the zone-boundary point k = (0.5, 0.5, 0.5) to Γ. The least direct gap lies at the zone-boundary point k = (0.5, 0, 0.5). Here k is in the reciprocal axes of the conventional cell.", "At its size, the gap in r²SCAN+rVV10 is typically 20 to 40% too narrow, by our tests, and can be under half the real one."], "on_the_method": {"known_error": "On compounds with a large volume per atom in our tests, it missed measured formation enthalpies by 0.06 eV per atom and volumes by 1.7% on average. Its competing phases and elements may have used any of our builds. Put on one zero, their energies agreed within 0.13 meV per atom in nine of ten, but about one magnetic run in fifty ended in another state."}}, "run_times": {"relaxation_and_ground_state": ["The learned potential PET-OMat, first guess at the structure, which DFT may not use (12 atoms): 8 s on 4 vCPUs (AMD EPYC).", "r²SCAN+rVV10 single point, 6 runs (12 atoms): from 5 s (144 k-points) to 24 s (60 k-points, spin-polarised, light settings) on 16 vCPUs, summing to 70 s.", "r²SCAN+rVV10 relaxation (12 atoms, 60 k-points, 6 steps): 13 s on 16 vCPUs (Intel Xeon).", "r²SCAN+rVV10 single point with band energies, 2 runs (12 atoms, 80 k-points): 8 s (bands at 202 k-points) and 36 s (bands at 45 k-points) on 16 vCPUs.", "Together these used 34 vCPU-minutes."]}}